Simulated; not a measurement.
{"conductor": "RuAl (CsCl type)", "grain_boundary": "asymmetric 52.2° boundary (5 -11 3)/(-5 -9 7) (Σ31)", "series": ["Asymmetric high-angle grain boundaries in RuAl (CsCl type)", "The asymmetric 52.2° boundary (5 -11 3)/(-5 -9 7) (Σ31) in cubic conductors"], "method_of_the_energies": "Plane-wave PAW DFT in our DFT code, at 0 K, without vibrations or spin–orbit coupling. The periodic cell has 258 atoms, and two boundaries about 16 Å apart, which an inversion makes alike. r²SCAN relaxed its atoms (to 0.015 eV/Å, on a coarser mesh, and without the program's test for saddles) and its third vector. The energies are single points on a mesh of 18 k-points in the whole zone, in a single layer along the normal, with a Gaussian smearing of 0.15 eV extrapolated to none, and with the search for lower electronic states on. Those in PBEsol and RPBE are on r²SCAN's structures, scaled evenly to each method's own bulk volume. The plane waves fade out smoothly around 450 eV in r²SCAN, 450 eV in PBEsol and 450 eV in RPBE. The boundary's energy is the excess over the perfect crystal, on the same k-points in the plane, so that much of their error cancels.", "method_of_the_resistance": "Landauer transmission at zero bias between two semi-infinite perfect crystals, from plane-wave PAW DFT in our DFT code, in r²SCAN, PBEsol and LAK (the meta-GGA of Lebeda, Aschebrock and Kümmel), all on one structure. The junction's potential comes from a slab of 380 atoms, with about 15 Å or more of each crystal, k-points that span 38 Å or more, a Gaussian smearing of 0.1 eV and no search for lower electronic states. Each crystal's potential comes from a bulk run of its own. The plane waves fade out smoothly around 450 eV in r²SCAN, 360 eV in PBEsol and 570 eV in LAK. The conductance per area, G, is averaged over the electrons' energies at 300 K, with the atoms at rest, and is summed over 44 inequivalent k-points in r²SCAN, on a fixed mesh of 14×6. With G₁ and G₂ the perfect crystals' ballistic conductances, the specific resistance is 1/G − (1/G₁ + 1/G₂)/2, a formula that takes the arriving electrons' directions to be randomised. 1 fΩ m² is 10⁻¹⁵ Ω m². The junction is one boundary of the periodic cell, cut midway to the next on each side, and not relaxed again. The program's second, refined self-consistent run was left out.", "structure_found_by": "Learned potentials only proposed the structures. 4 independent searches, and one more from their best, made 15,287 trials on the learned NEP89 and PET-MAD-XS, many with annealing, that varied the grains' slide and the boundary's number of atoms, and exchanged unlike atoms, at the crystal's own composition. The learned PET-MAD ranked the best, and another learned potential annealed the lowest again. r²SCAN relaxed 16 candidates, and this is the lowest that ended soundly, as the relaxation's mesh ranked them. No larger repeat was tried, and the search kept the boundary to a layer about 10 Å thick.", "tests": "These tests began from our usual meshes, which have a single layer of k-points along the normal. We tested one randomly drawn high-angle boundary in each of nine conductors, in r²SCAN. Grains about 1.7 times as thick changed the energy by at most 3%. Outside MoSi2, they changed the resistance by 4% in Cu and by under 2% in the rest. In six, 18 Å of each crystal in place of 11, and a finer sum over k-points, each changed the resistance by under 1%. MoSi2's changed by 7% with a longer slab and by 2% with a finer sum. Searches twice as long, from other seeds, changed the energy by at most 1.9% for eight boundaries in elemental metals and eight in compounds, but two of their resistances by 5 and 9%. For one boundary each in CoAl, RhAl, IrAl, NiSi and NiSi2, 22 Å of each crystal in place of 15 changed the resistance by at most 0.4%, though a crystal's potential had strayed by up to 0.5 eV. On 15 ordered grain boundaries in 11 conductors, 25 Å of each crystal in the slab changed the resistance by at most 0.5%. As a second code, SIESTA with TBtrans repeated 21 of our smaller general boundaries and faults in PBEsol, on the same structures and by the same formula. Of those, 9 had guests, and all were drawn at random. Our DFT code's whole resistance differed from SIESTA's by a median 0.9%, and by at most 19%.", "lab_check": "We found no usable measurement of the resistance of a boundary or fault in such a compound. On elemental metals' clean boundaries this method missed its lab check, as in earlier studies, since real polycrystals resisted up to several times as much. These energies haven't been compared with measurements.", "geometry": {"chosen": "At random, from the boundaries with unlike planes on the two sides that fit a small periodic cell, are turned by over 15° and lie over 10° from a symmetric one, leaving out those near Σ3 to Σ11. It stands for a general boundary, but isn't a draw from a real film's.", "lower grain": {"plane": "(5 -11 3)", "along_x": "[-1 -1 -2]"}, "upper grain": {"plane": "(-5 -9 7)", "along_x": "[-1 -1 -2]"}, "disorientation_deg": 52.2, "that_smallest_equivalent_rotation's_axis_from_the_boundary's_normal_deg": 90, "sigma": 31, "largest_strain_of_either_grain_in_the_plane_percent": 0.0, "r²SCAN_lattice_constants_A": [2.983, 2.983, 2.983]}, "doubts": ["Some of these results are doubtful; see the notes after them."], "energy_J_m2": {"r²SCAN": 1.7, "PBEsol": 1.72, "RPBE": 1.54}, "resistance": {"r²SCAN": {"specific_resistance_fOhm_m2": 1.68, "conductance_per_fOhm_m2": 0.4141, "perfect_crystal's_ballistic_conductance_per_fOhm_m2": {"lower grain": 1.34, "upper grain": 1.38}, "percent_of_channels_reflected": {"lower grain": 69.1, "upper grain": 69.9}, "percent_that_must_reflect_for_want_of_a_channel_at_the_same_wavevector_of_this_cell": {"lower grain": 2.0, "upper grain": 4.0}, "change_in_the_resistance_on_every_other_k_point_percent": -0.2}, "PBEsol": {"specific_resistance_fOhm_m2": 1.59, "conductance_per_fOhm_m2": 0.4312, "perfect_crystal's_ballistic_conductance_per_fOhm_m2": {"lower grain": 1.35, "upper grain": 1.38}, "percent_of_channels_reflected": {"lower grain": 68.0, "upper grain": 68.8}, "percent_that_must_reflect_for_want_of_a_channel_at_the_same_wavevector_of_this_cell": {"lower grain": 2.0, "upper grain": 4.0}, "change_in_the_resistance_on_every_other_k_point_percent": 0.2}, "LAK": {"specific_resistance_fOhm_m2": 1.79, "conductance_per_fOhm_m2": 0.3956, "perfect_crystal's_ballistic_conductance_per_fOhm_m2": {"lower grain": 1.33, "upper grain": 1.37}, "percent_of_channels_reflected": {"lower grain": 70.3, "upper grain": 71.2}, "percent_that_must_reflect_for_want_of_a_channel_at_the_same_wavevector_of_this_cell": {"lower grain": 1.0, "upper grain": 4.0}, "change_in_the_resistance_on_every_other_k_point_percent": -0.5}}, "its_range_across_methods_as_percent_of_their_mean": 12.0, "resistivity_that_one_such_boundary_across_a_line_every_10_nm_would_add_uOhm_cm": {"r²SCAN": 16.8, "PBEsol": 15.9, "LAK": 17.9}, "resistance_over_that_of_a_wall_that_scatters_every_electron_at_random": {"r²SCAN": 2.3, "PBEsol": 2.2, "LAK": 2.4}, "copper_by_the_same_methods": {"of": "the same boundary", "specific_resistance_fOhm_m2": {"r²SCAN": 0.193, "PBEsol": 0.193, "LAK": 0.199}, "this_one's_over_that": {"r²SCAN": 8.7, "PBEsol": 8.2, "LAK": 9.0}}, "another_form_of_this_boundary": {"about": "In r²SCAN, the highest form on which one of the searches ended, as the relaxation's mesh ranked them.", "energy_J_m2": 1.77, "specific_resistance_fOhm_m2": 1.13}, "the_boundary": {"about": "In r²SCAN, against the perfect crystal with as many atoms. An atom is disturbed if its dozen or so nearest neighbours lie, as a root mean square, over 0.26 Å from their places on either side, where one of the wrong element counts as missing.", "repeat's_area_A2": 110.8, "excess_volume_A3_per_A2": 0.31, "disturbed_atoms_per_nm2": 44.2, "thickness_of_their_layer_A": 7.5, "change_in_pairs_within_2.78_A_per_nm2": {"Al–Al": 12.6, "Al–Ru": -35.2, "Ru–Ru": 11.7}, "shortest_distances_A": {"Al–Al": {"here": 2.52, "in_the_bulk": 2.98}, "Al–Ru": {"here": 2.29, "in_the_bulk": 2.58}, "Ru–Ru": {"here": 2.43, "in_the_bulk": 2.98}}, "roomiest_hole's_distance_to_its_atoms_A": {"here": 2.14, "in_the_bulk": 1.67}}, "structure": {"repeat_in_the_plane_A": [[7.3069, 0.0, 0.0], [1.2178, 15.1617, 0.0]], "lower_crystal": {"fills_the_heights_below_A": -0.06, "vectors_A": [[7.3069, 0.0, 0.0], [1.2178, 15.1617, 0.0], [-3.6534, -5.5756, 0.2396]], "atoms_A": [["Ru", 3.653, 0.0, 0.0], ["Al", 1.218, 0.783, -0.359]]}, "atoms_between_A": [["Ru", 3.653, 0.0, 0.0], ["Al", 2.47, 4.777, 0.054], ["Ru", 1.204, 9.606, 0.26], ["Al", 7.319, 14.407, 0.36], ["Ru", 4.899, 3.991, 0.456], ["Al", 3.63, 8.821, 0.631], ["Ru", 2.413, 13.6, 0.749], ["Al", 7.32, 3.198, 0.837], ["Ru", 6.07, 8.016, 0.979], ["Ru", 2.499, 2.413, 1.117], ["Al", 4.818, 12.812, 1.135], ["Al", 1.244, 7.253, 1.268], ["Ru", 7.31, 12.069, 1.461], ["Al", 4.919, 1.656, 1.558], ["Ru", 3.663, 6.446, 1.649], ["Al", 2.405, 11.26, 1.852], ["Ru", 7.327, 0.854, 1.954], ["Al", 6.091, 5.641, 1.992], ["Ru", 4.83, 10.486, 2.191], ["Ru", 1.26, 4.894, 2.306], ["Al", 2.416, 0.094, 2.34], ["Al", 7.283, 9.76, 2.515], ["Ru", 6.066, 14.461, 2.629], ["Al", 3.659, 4.09, 2.718], ["Ru", 2.391, 8.914, 2.92], ["Al", 1.184, 13.699, 3.112], ["Ru", 6.134, 3.295, 3.199], ["Al", 4.785, 8.129, 3.231], ["Al", 1.34, 2.536, 3.256], ["Ru", 3.604, 12.931, 3.418], ["Ru", 7.287, 7.41, 3.484], ["Al", 6.099, 12.148, 3.701], ["Ru", 3.673, 1.788, 3.863], ["Al", 2.404, 6.576, 3.91], ["Al", 6.017, 0.843, 4.126], ["Ru", 1.174, 11.355, 4.197], ["Ru", 4.818, 5.762, 4.275], ["Al", 7.322, 5.158, 4.378], ["Al", 3.57, 10.571, 4.461], ["Ru", 6.01, 9.752, 4.785], ["Ru", 1.134, 0.275, 4.807], ["Al", 4.84, 14.632, 4.853], ["Ru", 2.285, 4.208, 5.081], ["Al", 1.135, 9.006, 5.194], ["Al", 4.7, 3.539, 5.352], ["Al", 7.475, 2.564, 5.5], ["Ru", 7.199, 13.826, 5.557], ["Al", 6.023, 7.383, 5.616], ["Ru", 3.514, 8.214, 5.668], ["Al", 2.36, 13.002, 5.697], ["Ru", 4.9, 12.278, 5.912], ["Al", 2.706, 1.802, 6.133], ["Ru", 1.124, 6.679, 6.245], ["Al", 7.207, 11.282, 6.379], ["Al", 3.529, 5.901, 6.481], ["Ru", 5.388, 1.482, 6.572], ["Ru", 6.672, 4.544, 6.62], ["Al", 4.7, 9.92, 6.861], ["Ru", 2.228, 10.638, 7.055], ["Ru", 5.164, 14.725, 7.4], ["Ru", 6.977, 8.709, 7.487], ["Al", 1.718, 4.159, 7.509], ["Ru", 0.604, 1.847, 7.786], ["Al", 7.949, 14.754, 7.893], ["Ru", 4.264, 3.972, 7.985], ["Al", 3.952, 12.443, 7.988], ["Al", 5.645, 6.308, 8.037], ["Ru", 2.115, 8.207, 8.104], ["Ru", 6.619, 12.657, 8.338], ["Ru", 0.699, 6.174, 8.698], ["Al", 3.107, 1.839, 8.722], ["Ru", 3.118, 14.747, 8.796], ["Ru", 4.396, 8.242, 8.931], ["Al", 6.685, 3.776, 9.073], ["Al", 5.747, 10.454, 9.093], ["Ru", 5.517, 1.485, 9.308], ["Al", 1.759, 12.446, 9.313], ["Al", 3.152, 5.821, 9.488], ["Ru", 0.846, 10.114, 9.506], ["Ru", 1.836, 3.649, 9.899], ["Al", 5.538, 14.451, 9.901], ["Al", 6.796, 7.952, 10.077], ["Ru", 4.314, 12.229, 10.289], ["Al", 0.639, 1.389, 10.32], ["Ru", 5.538, 5.678, 10.363], ["Al", 3.164, 9.966, 10.506], ["Ru", 7.971, 14.299, 10.544], ["Al", 4.309, 3.4, 10.669], ["Ru", 1.964, 7.74, 10.722], ["Al", 6.816, 12.042, 10.985], ["Ru", 3.085, 1.16, 11.114], ["Al", 0.67, 5.483, 11.248], ["Ru", 5.57, 9.769, 11.373], ["Al", 3.059, 14.116, 11.446], ["Ru", 6.713, 3.218, 11.56], ["Al", 4.343, 7.525, 11.664], ["Ru", 1.914, 11.817, 11.789], ["Al", 5.527, 0.964, 11.923], ["Ru", 3.111, 5.275, 12.018], ["Al", 8.024, 9.564, 12.132], ["Ru", 5.534, 13.873, 12.34], ["Al", 1.861, 3.027, 12.411], ["Ru", 6.779, 7.327, 12.528], ["Al", 4.327, 11.597, 12.739], ["Ru", 0.649, 0.767, 12.785], ["Al", 5.536, 5.078, 12.885], ["Ru", 3.116, 9.346, 13.0], ["Al", 7.982, 13.674, 13.098], ["Ru", 4.301, 2.82, 13.235], ["Al", 1.895, 7.113, 13.347], ["Ru", 6.785, 11.42, 13.493], ["Al", 3.091, 0.578, 13.624], ["Ru", 0.662, 4.868, 13.739], ["Al", 5.55, 9.174, 13.857], ["Ru", 3.102, 13.485, 13.975], ["Al", 6.737, 2.624, 14.079], ["Ru", 4.324, 6.928, 14.197], ["Al", 1.905, 11.224, 14.325], ["Ru", 5.536, 0.361, 14.453], ["Al", 3.103, 4.683, 14.55], ["Ru", 7.987, 8.979, 14.679], ["Al", 5.54, 13.271, 14.83], ["Ru", 1.881, 2.436, 14.935], ["Al", 6.76, 6.735, 15.042], ["Ru", 4.325, 11.025, 15.19], ["Al", 0.673, 0.176, 15.288], ["Ru", 5.537, 4.481, 15.398], ["Al", 3.098, 8.786, 15.524], ["Ru", 7.98, 13.089, 15.645], ["Al", 4.325, 2.233, 15.766]], "upper_crystal": {"fills_the_heights_above_A": 15.826, "vectors_A": [[-7.3069, 0.0, 0.0], [-1.2178, -15.1617, 0.0], [1.2178, -6.5538, 0.2396]], "atoms_A": [["Ru", 6.76, 2.038, 16.605], ["Al", 4.325, 2.233, 15.766]]}}, "notes_on_the_results": {"doubts": ["Fewer than two of the independent searches ended on a form that r²SCAN puts within 0.03 J/m² of this one, so a lower one may well exist.", "Moments lower the cell by 0.02 eV in r²SCAN (with up to 0.4 μB). Not every method gains by them, so they may be a functional's error. The energy takes that state, unrelaxed, but the structure and the resistance are those of the higher state without spin."]}, "run_times": ["r²SCAN relaxation of the bulk, in our DFT code (2 atoms): 8 s on 16 vCPUs (AMD EPYC).", "search for the boundary's low forms, on the learned potentials NEP89, PET-MAD-XS and PET-MAD, 5 runs: 6,224 to 6,338 s each on 32 vCPUs (AMD EPYC, Intel Xeon).", "anneals by molecular dynamics, and relaxations with a learned potential, and not DFT, 3 runs (248 to 268 atoms): 307 to 396 s each on one shared H100.", "r²SCAN relaxation of a form of the boundary, in our DFT code, 15 runs (248 to 274 atoms): 226 to 759 s each on 16 vCPUs (AMD EPYC, Intel Xeon, Intel Xeon 6975P-C).", "r²SCAN single points of the grains' perfect crystals, in our DFT code (2 atoms): 8 s on 16 vCPUs (Intel Xeon 6975P-C).", "r²SCAN relaxation of a form of the boundary, in our DFT code (248 atoms): 11 s on one H100.", "r²SCAN single point of the bicrystal, in our DFT code, 2 runs (256 to 258 atoms): 129 to 149 s each on one H100.", "r²SCAN single points of the grains' perfect crystals, in our DFT code (2 atoms): 12 s on one H100.", "PBEsol relaxation of the bulk, in our DFT code (2 atoms): 6 s on 16 vCPUs (AMD EPYC).", "PBEsol single point of the bicrystal, in our DFT code (258 atoms): 44 s on one H100.", "PBEsol single points of the grains' perfect crystals, in our DFT code (2 atoms): 19 s on one H100.", "RPBE relaxation of the bulk, in our DFT code (2 atoms): 6 s on 16 vCPUs (AMD EPYC).", "RPBE single point of the bicrystal, in our DFT code (258 atoms): 46 s on one H100.", "RPBE single points of the grains' perfect crystals, in our DFT code (2 atoms): 13 s on one H100.", "r²SCAN transmission in our DFT code, 2 runs (379 to 380 atoms): 235 to 247 s each on one H100.", "PBEsol transmission in our DFT code (380 atoms): 213 s on one H100.", "LAK transmission in our DFT code (380 atoms): 338 s on one H100."]}